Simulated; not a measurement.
{"formula": "CaAuGa5", "space_group": "P4/mmm", "property": "electric field gradients and quadrupole couplings", "method": {"name": "r²SCAN", "program": "dft", "known_error": "These runs use's own PAW data, which differ from the ground state's."}, "notes": ["The gradients are for atoms at rest. Vzz is the tensor's principal value of largest size. A coupling is the size of eQVzz/h, for the isotope's tabulated quadrupole moment Q (Stone, IAEA, INDC(NDS)-0833, 2021). A site's number counts its element's sites in the structure's order.", "Spin–orbit coupling is left out, which can move the gradients at and beside Au. In our tests it moved some heavy elements' by next to nothing, and Bi's in Bi₂Se₃ by over half."], "caution": "Some of these results are doubtful; see the notes after them.", "structure": {"cell": {"a": 4.45, "c": 6.867}, "sites": [["Ca", "1a", 0, 0, 0], ["Au", "1b", 0, 0, 0.5], ["Ga", "1c", 0.5, 0.5, 0], ["Ga", "4i", 0, 0.5, 0.2893]], "relaxed_in": "r²SCAN", "starting_structure": "a calculated one from the Alexandria database"}, "values": {"sites": {"Ca": {"Vzz_1e21_V_per_m2": 0.32, "asymmetry": 0.0, "isotope": "43Ca", "quadrupole_coupling_size_MHz": 0.314, "highest_NQR_line_MHz": 0.067}, "Au": {"Vzz_1e21_V_per_m2": 2.51, "asymmetry": 0.0, "Vzz_axis": "along c", "isotope": "197Au", "quadrupole_coupling_size_MHz": 33.2, "highest_NQR_line_MHz": 16.6}, "Ga1": {"Vzz_1e21_V_per_m2": 2.44, "asymmetry": 0.0, "isotope": "69Ga", "quadrupole_coupling_size_MHz": 10.1, "highest_NQR_line_MHz": 5.05}, "Ga2": {"Vzz_1e21_V_per_m2": 8.29, "asymmetry": 0.11, "isotope": "69Ga", "quadrupole_coupling_size_MHz": 34.3, "highest_NQR_line_MHz": 17.2}}}, "ground_state": {"method": "r²SCAN", "program": "dft", "energy_above_hull_meV_per_atom": 142, "magnetic_order": "none"}, "notes_on_the_results": {"notes": ["At Au, a coarser mesh of k-points changes the gradient by 18%.", "By Löwdin's projections in the DFT code, Au's d orbitals hold 9.47 electrons, and dxy + dx²−y² − (dxz + dyz)/2 − dz² is −0.02, with z along the axis of Vzz. These counts move charge from anions to cations, so they compare only between sites with like neighbours, and to about 0.03 electron. A positive imbalance makes Vzz more positive, but uneven p orbitals, which aren't counted, often outweigh it.", "The gradient at Au is less sure than the known error says. Those of linear gold(I) were 11 to 38% too small, and those of square-planar gold(III) up to 1.9 mm/s off, most of all where the measured one is near zero.", "At Ca, Ga1 and Ga2, a coarser mesh of k-points may change the gradient by up to a quarter, or by 0.04 × 10²¹ V/m² where it is small."]}, "run_times": {"this_property": ["r²SCAN single point with electric field gradients (7 atoms, 2,916 k-points): 37 s on 4 vCPUs (Intel Xeon).", "r²SCAN single point with electric field gradients on a coarser k-mesh as a check (7 atoms, 1,372 k-points): 19 s on 4 vCPUs (Intel Xeon).", "r²SCAN single point (7 atoms, 640 k-points): 21 s on 4 vCPUs (Intel Xeon).", "Together these used 5.1 vCPU-minutes."]}}